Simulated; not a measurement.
{"formula": "Tb6FeSb2", "space_group": "P-62m", "property": "a calculation that gave no result", "of": {"calculation": "small strains"}, "method": {"name": "small strains, for the crystal as relaxed in r²SCAN+rVV10", "program": "Our DFT code for the ground state"}, "notes": ["The remaining notes are on the crystal's structure and ground state.", "Tb is calculated as trivalent, with its 4f electrons held in the core, so their moment and levels are left out. Its PAW file is pslibrary's, regenerated with an added f projector that was set by agreement with VASP.", "r²SCAN puts the magnetic metals Cr, Fe and Co too low in energy beside many of their compounds, so one that has been made can seem unstable, most of all where that element is among its competing phases.", "The ground state's values with spin–orbit coupling are our DFT code's without it, plus the changes that VASP finds in r²SCAN, since our DFT code can't add it with our PAW files that hold 4f electrons in the core.", "r²SCAN+rVV10 can give a metal moments that are too large, or that the real one lacks, and can choose the wrong order."], "caution": "The crystal's structure or ground state is in some doubt; see the notes after the results.", "structure": {"cell": {"a": 8.222, "c": 4.146}, "sites": [["Tb", "3f", 0.405, 0, 0], ["Tb", "3g", 0.7622, 0, 0.5], ["Fe", "1a", 0, 0, 0], ["Sb", "2d", "1/3", "2/3", 0.5]], "relaxed_in": "r²SCAN+rVV10", "starting_structure": "a calculated one from the Materials Project"}, "ground_state": {"method": "r²SCAN+rVV10", "program": "our DFT code", "energy_above_hull_meV_per_atom": 28, "magnetic_order_without_4f_moments": "ferrimagnetic", "kind_of_order_is_decided_in_this_method": false}, "notes_on_the_results": {"notes": ["A strained cell's electrons did not reach self-consistency.", "The remaining notes are on the crystal's structure and ground state.", "The magnetic order is undecided, since the lowest states are too close to rank with confidence.", "Its lanthanide's own metal may have a lower magnetic order or stacking than we have counted, which could raise the energy above the hull slightly."]}, "run_times": {"this_calculation": ["Our DFT code, r²SCAN+rVV10 relaxation in a fixed cell for the elastic constants, 3 runs (9 atoms, 1,296 k-points, spin-polarised): from 4.2 min (3 steps) to 19 min (6 steps) on 16 vCPUs (AMD EPYC), summing to 28 min.", "Our DFT code, r²SCAN+rVV10 relaxation in a fixed cell for the elastic constants, with its SCF unconverged, 4 runs (9 atoms, 1,296 k-points, spin-polarised): 17 to 30 min each on 16 vCPUs (AMD EPYC), summing to 95 min.", "Together these used 33 vCPU-hours."]}}